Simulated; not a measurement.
{"subject": "Segregation of O as an interstitial to the coincidence interface of Si-terminated NiSi2(111) with Ta-terminated WC-type TaN(0001)", "series": ["Guests as interstitials at the coincidence interface of Si-terminated NiSi2(111) with Ta-terminated WC-type TaN(0001), in which the guest changes", "O as an interstitial at the interfaces of NiSi2 (fluorite), in which the other material or the faces that meet changes"], "method": "Plane-wave PAW r²SCAN, at a cutoff of 540 eV, with no spin–orbit coupling, zero-point energy or entropy. The periodic cell has 189 sites and one guest for every 0.88 nm² of the interface, 10.1 Å from its images. Its size is fixed, and its second interface, whose atoms are held, is 16.1 Å away across the NiSi2. The learned potential PET-MAD proposed forms at the interface from 66 starts. r²SCAN relaxed 6 of those forms, mostly the likeliest to be lowest. The perfect crystal, in a cell of 96 sites, was searched likewise. Throughout, the perfect crystal included, the guest is an added atom. It may prefer another sort of site, which isn't compared here. A guest beside a vacancy wasn't tried, and a large one may lie lower there. Nor was it tried on the sites of the TaN or inside that, where it may lie lower. Relaxations ran to 0.015 eV/Å, looser than the program's default, on 4 k-points with a Gaussian smearing of 0.25 eV. Each energy is a single point on 24 k-points, at a smearing of 0.15 eV, with a search for lower electronic states, extrapolated to no smearing. In those the program solves a few k-points and interpolates to the rest, which isn't its default, and the search's trials take a coarser mesh. The other cells' meshes are about as dense. The other methods are such single points on r²SCAN's lowest structures, scaled to their own volume of NiSi2: PBEsol (510 eV, lengths × 1.0007) and RPBE (510 eV, lengths × 1.0174). Neighbours are an element's atoms up to 1.25 times as far as its nearest. A segregation energy is a form's energy less that of the guest's lowest form in the perfect crystal, so a negative one means that the interface binds it. Whether the guest would dissolve or precipitate isn't tested.", "known_errors": "In our tests on 6 cases at interfaces, twice the area moved the lowest segregation energy by 0.04 eV on average (8% of the mean size, and at most 0.11 eV), and the change in the work of separation by 0.07 eV on average (8% of the mean size, and at most 0.18 eV). Harder searches on other potentials found a form over 0.05 eV lower, in the bulk or at the interface, in none of 20 random cases, and on the faces in 4 of 20. None of those tests had a compound wire or SiO2. An added guest in a conducting compound has many forms. ", "lab_check": "Too few measurements could be compared to pass or fail our segregation energies at interfaces. Against the only one, a loosely measured enthalpy at Al's interface with Al₂O₃, r²SCAN bound the guest too weakly, by 57% of the measured size.", "clean_interface": {"method": "r²SCAN", "surface_cells_of_wire_and_partner": [7, 12], "angle_between_their_shortest_lattice_vectors_deg": 10.9, "wire_strain_percent": 0, "partner_principal_strains_percent": [-1.0, -1.0], "wire_thickness_A": 16.1, "partner_thickness_A": 10.9, "wire_atoms_in_a_full_layer": 21, "wire_atoms_added_at_the_interface": 0, "wires_outer_layers": [{"atoms": 21, "spacing_from_the_partners_first_layer_A": 2.84}], "pairs_across_the_interface": {"Ni-N": {"shortest_A": 4.12}, "Ni-Ta": {"shortest_A": 3.01, "within_3.53_A": {"pairs_per_nm2": 13.7, "mean_A": 3.1}}, "Si-N": {"shortest_A": 3.57}, "Si-Ta": {"shortest_A": 2.47, "within_3.37_A": {"pairs_per_nm2": 30.7, "mean_A": 2.84}}}, "a_layer_of_the_wire": "It has 3 planes, over which its values are means. The outermost plane is 2.12 Å from the partner's first layer.", "work_of_separation_J_m2": 3.55, "work_of_adhesion_against_a_perfect_face_J_m2": 3.55, "work_of_parting_one_layer_within_the_wire_J_m2": 2.13, "found_by": "learned potentials' searches over translations and the number of the wire's formula units, with the lowest forms relaxed in r²SCAN. The orientation and termination were chosen, and the interface was kept sharp."}, "in_the_perfect_crystal": [{"form": "interstitial", "r²SCAN": {"nearest_site_of_the_clean_cell_A": 1.39, "guest_to_neighbours_A": {"Si": [1.67, 1.67], "Ni": [1.9]}, "guest_Voronoi_volume_A3": 11.4, "largest_move_of_the_host_A": 0.43, "guest_Bader_charge_e": -1.66}}], "at_the_interface": [{"form": "interstitial, on the plane", "such_places_per_nm2": 3.41, "r²SCAN": {"nearest_site_of_the_clean_cell_A": 1.93, "guest_to_neighbours_A": {"Ta": [2.02, 2.02, 2.03], "Ni": [2.19], "N": [2.59], "Si": [2.63, 2.73, 2.83, 2.96]}, "guest_Voronoi_volume_A3": 11.2, "largest_move_of_the_host_A": 0.53, "guest_Bader_charge_e": -1.25, "segregation_energy_eV": -1.94}}, {"form": "interstitial, on the plane", "such_places_per_nm2": 3.41, "r²SCAN": {"nearest_site_of_the_clean_cell_A": 1.24, "guest_to_neighbours_A": {"Si": [1.75], "Ta": [2.03, 2.06, 2.1]}, "guest_Voronoi_volume_A3": 11.1, "largest_move_of_the_host_A": 0.55, "guest_Bader_charge_e": -1.5, "segregation_energy_eV": -1.65}}, {"form": "interstitial, 0.3 Å from the plane, towards the TaN", "such_places_per_nm2": 3.41, "r²SCAN": {"nearest_site_of_the_clean_cell_A": 1.81, "guest_to_neighbours_A": {"Ta": [1.94, 1.96, 1.98], "Si": [2.42, 2.73, 2.91]}, "guest_Voronoi_volume_A3": 11.0, "largest_move_of_the_host_A": 0.18, "guest_Bader_charge_e": -1.31, "segregation_energy_eV": -1.5}}, {"form": "interstitial, on the plane", "such_places_per_nm2": 3.41, "r²SCAN": {"nearest_site_of_the_clean_cell_A": 1.3, "guest_to_neighbours_A": {"Si": [1.72], "Ta": [2.04, 2.05, 2.07]}, "guest_Voronoi_volume_A3": 10.6, "largest_move_of_the_host_A": 0.41, "guest_Bader_charge_e": -1.53, "segregation_energy_eV": -1.39}}, {"form": "interstitial, 1.2 Å from the plane", "such_places_per_nm2": 3.41, "r²SCAN": {"nearest_site_of_the_clean_cell_A": 1.28, "guest_to_neighbours_A": {"Si": [1.72, 1.75], "Ni": [2.02], "Ta": [2.36]}, "guest_Voronoi_volume_A3": 12.3, "largest_move_of_the_host_A": 0.73, "guest_Bader_charge_e": -1.64, "segregation_energy_eV": -1.09}}, {"form": "interstitial, on the plane", "such_places_per_nm2": 1.14, "r²SCAN": {"nearest_site_of_the_clean_cell_A": 1.59, "guest_to_neighbours_A": {"Ta": [2.03, 2.03, 2.03], "Ni": [2.03], "N": [2.58], "Si": [2.65, 2.65, 2.65]}, "guest_Voronoi_volume_A3": 10.7, "largest_move_of_the_host_A": 0.44, "guest_Bader_charge_e": -1.29, "segregation_energy_eV": -0.9}}], "lowest_form": {"segregation_energy_eV": {"r²SCAN": -1.94, "PBEsol": -2.03, "RPBE": -1.88}, "agreement": "The methods agree on the sign. In r²SCAN, PBEsol and RPBE the interface binds the guest. They span 0.15 eV, or 7% of the largest."}, "cohesion": {"method": "The cell is parted between its two materials by 13 Å of vacuum, with a dipole correction, and relaxed. The change in the work of separation is the guest's energy on the faces less that in its lowest form at the interface (Rice and Wang's measure), so a positive one strengthens it and a negative one embrittles it. This is ideal brittle parting, with no plasticity, and it matters only as far as the guest gathers there. r²SCAN relaxed 7 forms on the faces, all but one from the potential. The two materials stay joined at the cell's second interface.", "lab_check": "This sort missed its lab check, of the sign of a guest's effect on adhesion. With the guest in the lowest form that counted on either face, r²SCAN (in some cases r²SCAN+rVV10) had the right sign in 12 of 13 cases where it lowers a measured adhesion, and in 6 of 11 where it raises one (3 of 11 before we found values on oxides' faces unsound, and stopped counting them). With the guest kept on the wire's face those were 9 of 13 and 9 of 11. Most of the measurements are loose, and a bare face can be far more reactive than a real one.", "doubts": ["Some of these results are doubtful; see the notes after them."], "with_the_guest_on_the_face_of_the_wire": {"form": "added, 1.7 Å beyond the outermost plane of the face of NiSi2", "r²SCAN": {"guest_to_neighbours_A": {"Si": [1.54]}, "largest_move_of_the_host_A": 0.17, "guest_Bader_charge_e": -1.42, "change_in_work_function_eV": 0.99, "segregation_energy_eV": -1.43}, "change_in_work_of_separation_eV_per_guest": {"r²SCAN": 0.52, "PBEsol": 0.67, "RPBE": 0.34}, "at_this_coverage": {"r²SCAN": {"J_m2": 0.09, "percent_of_the_clean_work": 2.7}}, "agreement": "The methods agree on the sign. In r²SCAN, PBEsol and RPBE it raises the work of this parting, which isn't the easiest. They span 0.33 eV, or 49% of the largest."}, "with_the_guest_on_the_face_of_the_other_material": {"form": "added, 1.2 Å beyond the outermost plane of the face of TaN", "r²SCAN": {"guest_to_neighbours_A": {"Ta": [2.05, 2.05, 2.06], "N": [2.66]}, "largest_move_of_the_host_A": 0.03, "guest_Bader_charge_e": -1.24, "change_in_work_function_eV": -0.05, "segregation_energy_eV": -4.64}, "change_in_work_of_separation_eV_per_guest": {"r²SCAN": -2.7, "PBEsol": -2.49, "RPBE": -2.51}, "at_this_coverage": {"r²SCAN": {"J_m2": -0.49, "percent_of_the_clean_work": -13.9}}, "agreement": "The methods agree on the sign. In r²SCAN, PBEsol and RPBE it lowers the work of separation of the interface. They span 0.21 eV, or 8% of the largest."}, "notes_on_the_results": {"doubts": ["In r²SCAN, on the faces, the cell without the guest is magnetic, which may be an artefact.", "The clean NiSi2 parts more easily within itself, so this isn't where the joint would break, and its own atoms may also gain by staying on the other face."]}}, "structure": {"about": "The lowest form at the interface, relaxed in r²SCAN, in Å, from the guest outwards. The interface is normal to z.", "cell": [[9.52, 3.298, 0.0], [-7.616, 6.596, 0.0], [0.0, 0.0, 26.968]], "atoms": "O 0.00 0.00 0.00; Ta -1.26 1.12 1.11; Ta 1.62 0.52 1.09; Ta -0.28 -1.62 1.20; Ni 1.13 -0.23 -1.87; N 0.01 0.03 2.59; Si 1.36 1.96 -1.09; Si -1.58 -2.06 -0.86; Si -0.85 0.61 -2.63; Si 0.94 -2.60 -1.06; Si -2.72 1.54 -1.05; Ni -0.82 2.79 -1.60; Ni -2.76 -0.57 -2.02; Si 3.06 -1.25 -1.10; Ta -3.18 -1.07 1.01; Ta 0.58 3.33 1.06; Ta 2.56 -2.26 1.13; N 1.90 2.19 2.49; N -2.85 0.58 2.53; N -1.91 -2.17 2.56; N -0.95 2.75 2.55; N 2.89 -0.56 2.52; N 0.96 -2.75 2.61; Si 2.99 0.66 -2.79; Si 1.02 -0.57 -4.11; Ta 1.61 0.56 3.98; Ta -1.27 1.11 4.00; Ta -0.31 -1.64 4.01; Ni -0.86 -3.99 -1.72; Ta 3.44 2.77 0.93; Ta -2.22 3.80 1.04; Ta -2.20 -3.83 1.13; Ta 0.56 -4.38 1.15; Ta 4.48 -0.04 0.96; Ta -4.16 1.67 1.09; Ni 3.13 2.83 -2.13; Si 1.08 3.86 -2.63; Si -2.75 -2.77 -2.80; Si -0.85 2.77 -4.04; Si -4.67 -1.62 -1.14; Si -2.74 -0.53 -4.27; Ni -0.87 0.63 -4.99; Ta -3.18 -1.09 3.96; Ta 0.64 3.29 3.98; Ta 2.55 -2.20 3.98; Ni 4.86 -0.43 -2.09; Si -4.55 0.70 -2.69; N 0.01 0.02 5.43; Ni -4.52 2.88 -1.58; N -4.76 -1.65 2.45; N -3.79 3.28 2.57; Si -0.77 -3.82 -4.08; N 0.94 4.93 2.59; Ni 1.05 -2.72 -5.01; Ni 2.92 0.56 -5.07; Ta 3.49 2.74 3.94; Ta 4.45 0.00 3.95; Ta -4.12 1.64 3.98; Si 2.98 2.79 -4.34; Ta -2.22 -3.84 3.99; Si -0.82 -1.60 -5.74; Si 1.03 1.66 -5.77; N 0.96 -2.75 5.41; Si 4.89 -2.70 -2.57; N -1.91 -2.19 5.42; N 2.88 -0.54 5.41; N -2.85 0.55 5.43; N 1.92 2.21 5.42; N -0.94 2.75 5.44; N 5.72 -1.12 2.51; Ni -2.71 -2.73 -5.06; N -5.74 1.08 2.53; Ni 1.01 3.85 -4.97; Si 4.84 -0.50 -4.32; Si -6.32 1.48 -1.10; Si -2.77 1.71 -5.77; Si 2.95 -1.66 -5.74; Si -4.70 2.87 -4.01; Ni -4.64 0.65 -5.01; Si 6.60 -1.56 -1.07; Ta -0.31 -1.63 6.84; Ta 1.61 0.57 6.87; Ta -1.25 1.11 6.91; Ta 5.40 -2.75 3.98; Si -0.89 0.60 -7.30; N -3.79 3.29 5.42; N -4.75 -1.64 5.41; N 0.95 4.94 5.43; Ni 4.89 -2.74 -4.93; Si -4.66 -1.60 -5.74; Ta 2.56 -2.20 6.84; Ta -3.17 -1.09 6.89; Ta 0.64 3.30 6.90; Si 1.03 -2.73 -7.30; Si 2.92 0.55 -7.35; N -5.70 1.09 5.41; N 5.71 -1.10 5.42; Ta -4.11 1.64 6.87; Ta -2.23 -3.84 6.87; Ta 4.46 0.01 6.88; Ta -2.21 3.85 6.90; Si -2.74 -2.71 -7.33; N 0.04 0.02 8.29; Ni -0.86 -1.58 -8.10; Si 1.01 3.86 -7.29; Ta -6.98 2.19 3.99; Ni 1.04 1.66 -8.11; N 0.97 -2.74 8.18; Si -4.70 0.61 -7.31; Ni -2.81 1.68 -8.11; N -1.90 -2.17 8.28; Ni 2.96 -1.67 -8.10; N 2.89 -0.55 8.28; N -2.82 0.55 8.33; N 1.92 2.22 8.33; N -0.94 2.75 8.39; Si -6.59 1.70 -5.74; Si 1.06 -0.55 -8.90; Si 6.78 -1.62 -5.76; Ta -6.02 -0.55 6.88; Si 4.86 -2.73 -7.27; Si -0.88 2.78 -8.79; Si -2.79 -0.53 -8.86; Ni -4.68 -1.61 -8.03; N -3.79 3.27 8.29; N -0.97 -4.92 8.29; Si -0.88 -3.79 -8.89; Si 2.94 2.77 -8.86; N -4.75 -1.64 8.36; Ta -0.23 -1.65 9.65; Ta 1.66 0.59 9.75; Ta -1.18 1.07 9.87; Ta -6.98 2.19 6.84; Si 4.83 -0.50 -8.85; N -5.71 1.09 8.28; N 5.71 -1.11 8.33; Ta 2.51 -2.25 9.65; Ta -3.11 -1.13 9.83; Si -4.73 2.75 -8.90; Ta 0.64 3.39 9.87; Ta 0.62 -4.33 9.65; Si -0.89 -1.61 -10.44; Ni -6.64 1.66 -8.09; Si 1.02 1.64 -10.42; Ni 6.74 -1.60 -8.10; Ta -4.11 1.59 9.75; Ta 4.40 -0.01 9.83; Ta -2.28 3.80 9.87; Si -2.84 1.66 -10.42; Si 2.91 -1.66 -10.43; Ni 1.04 -0.56 -11.25; Ni -0.91 2.77 -11.03; Si -4.71 -1.63 -10.37; Ta -6.00 -0.49 9.83; Ni -2.85 -0.55 -11.18; Ni 2.93 2.74 -11.18; Ni -0.90 -3.78 -11.24; Si -0.92 0.58 -11.85; Si 0.79 1.69 11.92; Si -1.08 -1.50 11.94; Ta 7.25 -0.51 9.75; Ni 4.80 -0.49 -11.18; Si -2.72 1.79 11.92; Si 2.90 0.56 -12.04; Si 3.07 -1.59 11.94; Si -6.64 1.66 -10.43; Si 6.72 -1.60 -10.41; Si 0.98 3.85 -11.85; Ni -4.77 2.74 -11.25; Si 0.99 -2.74 -12.19; Ni 0.97 -2.74 12.29; Si -2.82 -2.73 -12.04; Ni 2.87 0.60 12.58; Si -4.75 -1.64 11.90; Ni -0.99 0.60 12.89; Si -4.73 0.56 -12.04; Si 4.82 -2.74 -11.85; Ni -2.88 -2.76 12.58; Si 0.98 -0.56 13.33; Ni -4.71 0.54 12.58; Ni 0.96 3.79 12.89; Si -0.94 2.75 -13.34; Si -2.87 -0.54 13.46; Si -6.70 1.46 11.94; Si 6.73 -1.82 11.92; Si -0.93 -3.82 13.33; Si 2.89 2.73 13.46; Ni 4.84 -2.72 12.89; Si 4.79 -0.52 13.46; Si -4.77 2.75 13.33"}, "run_times": ["relaxations with the learned potential PET-MAD, which propose the guest's sites, 4 runs (96 to 189 atoms): 267 to 911 s each on 16 vCPUs (AMD EPYC).", "r²SCAN relaxation, 7 runs (96 to 190 atoms): 122 to 1,497 s each on 8 vCPUs (AMD EPYC, Intel Xeon).", "r²SCAN single point, with a search for lower electronic states, in the DFT code, 2 runs (96 to 97 atoms): 524 to 556 s each on 8 vCPUs (AMD EPYC, Intel Xeon).", "PBEsol stresses of the perfect crystal, for its lattice, in the DFT code (3 atoms): 6 s on 16 vCPUs (AMD EPYC).", "PBEsol single point, with a search for lower electronic states, in the DFT code, 2 runs (96 to 97 atoms): 257 to 288 s each on 8 vCPUs (AMD EPYC, Intel Xeon).", "RPBE stresses of the perfect crystal, for its lattice, in the DFT code (3 atoms): 6 s on 16 vCPUs (AMD EPYC).", "RPBE single point, with a search for lower electronic states, in the DFT code, 2 runs (96 to 97 atoms): 280 to 368 s each on 8 vCPUs (AMD EPYC, Intel Xeon).", "r²SCAN relaxation, in which at least one calculation stopped for want of memory, 5 runs: 768 to 1,530 s each on 8 vCPUs (AMD EPYC, Intel Xeon).", "r²SCAN relaxation, 4 runs (190 atoms): 416 to 533 s each on 16 vCPUs (AMD EPYC).", "r²SCAN single point, with a search for lower electronic states, in the DFT code (189 atoms): 1,819 s on 16 vCPUs (AMD EPYC).", "r²SCAN relaxation, 12 runs (189 to 190 atoms): 16 to 36 s each on one H200.", "r²SCAN single point, with a search for lower electronic states, in the DFT code, 9 runs (189 to 190 atoms): 70 to 343 s each on one H200.", "PBEsol single point, with a search for lower electronic states, in the DFT code, 5 runs (189 to 190 atoms): 32 to 47 s each on one H200.", "RPBE single point, with a search for lower electronic states, in the DFT code, 5 runs (189 to 190 atoms): 33 to 64 s each on one H200.", "r²SCAN relaxation (190 atoms): 19 s on one H100.", "r²SCAN single point, with a search for lower electronic states, in the DFT code (190 atoms): 323 s on one H100.", "PBEsol single point, with a search for lower electronic states, in the DFT code (190 atoms): 50 s on one H100.", "RPBE single point, with a search for lower electronic states, in the DFT code (190 atoms): 80 s on one H100."]}